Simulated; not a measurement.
{"series": "Crystals in Imma with 2+4+4 Au, 2+4 K and 2 X in the primitive cell: Hall coefficients", "what_changes": "the element X, and at times its site or the structure's type", "about": "These values are gathered from the members' own records, and the series may have further members that aren't given here. A pair of members is compared in the methods that have both. The methods disagree on it if two put it in opposite orders, each by more than any stated margin, and it's otherwise too close to tell if one is within that margin. Signs are counted likewise. A percentage is null where the mean size is within the margin. Agreement between methods doesn't show that they're right.", "quantities": [{"quantity": "the mean weak-field Hall coefficient at 295 K, for equal mean free paths, in 1e-10 m³/C", "methods_and_checks": ["Plane-wave PAW DFT, on perfect crystals at zero pressure, some of which may really be disordered, or stable only at another pressure or temperature. The main method is r²SCAN. Every method takes the main one's 0 K lattice. The transport is semiclassical, and the scattering isn't calculated: all states are assumed to have equal paths. The mean is a third of the Hall tensor's trace, and is negative for electrons. Our Hall coefficients missed their lab check, which was fixed beforehand for equal paths. In 15 nonmagnetic compounds at room temperature, two of them silicides and none an aluminide, the main method's differed from the measured ones by a median 59%, with one sign wrong, and 5 of 14 elements' signs were wrong too. For equal times the compounds' differed by 57%, with no sign wrong. With the phonons' own scattering they differed by 39%, with no sign wrong, in the 14 that gave a value. Most of the measurements are of films or were read off figures, and three doubtful ones were left out. Other studies of three of our worst misses, which we looked for only afterwards, differ from those used by up to tenfold and lie nearer to ours, so these figures may overstate our errors up to twofold."], "members": [{"member": "K3Au5In (Imma)", "note": "In HSE06 the program warned of a possible lower state, with a gap or unpaired spins, though true metals can get that warning too. None was searched for.", "r²SCAN": -12.0, "PBEsol": -12.5, "LAK": -9.29, "HSE06": -13.3, "r²SCAN with spin–orbit coupling": -16.2}, {"member": "K3Au5Tl (Imma)", "r²SCAN": -9.54, "PBEsol": -14.8, "LAK": -10.2, "HSE06": -14.5, "r²SCAN with spin–orbit coupling": -15.4}, {"member": "K3Au5Pb (Imma)", "note": "For a field along at least one axis, the Hall coefficient's sign depends on the scattering. In r²SCAN its ρλ differs 3.3-fold between directions, so a polycrystal's Hall coefficient can lie far from this mean.", "r²SCAN": -27.6, "PBEsol": -30.0, "LAK": -25.3, "HSE06": -27.4, "r²SCAN with spin–orbit coupling": -37.4}], "agreement": {"margin": 0.05, "all methods": {"on_each_member's_sign": {"agree": 3, "disagree": 0}, "on_each_pair's_order": {"agree": 2, "disagree": 1}}, "PBEsol against r²SCAN": {"on_each_member's_sign": {"agree": 3, "disagree": 0}, "on_each_pair's_order": {"agree": 2, "disagree": 1}, "mean_difference": -2.72, "mean_absolute_difference_as_percent_of_the_mean_size": 16.6, "mean_absolute_difference_in_changes_between_members_as_percent_of_their_mean_size": 26.4}, "LAK against r²SCAN": {"on_each_member's_sign": {"agree": 3, "disagree": 0}, "on_each_pair's_order": {"agree": 2, "disagree": 1}, "mean_difference": 1.45, "mean_absolute_difference_as_percent_of_the_mean_size": 11.5, "mean_absolute_difference_in_changes_between_members_as_percent_of_their_mean_size": 18.7}, "HSE06 against r²SCAN": {"on_each_member's_sign": {"agree": 3, "disagree": 0}, "on_each_pair's_order": {"agree": 2, "disagree": 1}, "mean_difference": -2.02, "mean_absolute_difference_as_percent_of_the_mean_size": 13.1, "mean_absolute_difference_in_changes_between_members_as_percent_of_their_mean_size": 28.6}, "r²SCAN with spin–orbit coupling against r²SCAN": {"on_each_member's_sign": {"agree": 3, "disagree": 0}, "on_each_pair's_order": {"agree": 3, "disagree": 0}, "mean_difference": -6.62, "mean_absolute_difference_as_percent_of_the_mean_size": 40.4, "mean_absolute_difference_in_changes_between_members_as_percent_of_their_mean_size": 31.0}}}, {"quantity": "the mean weak-field Hall coefficient at 295 K, for equal relaxation times, in 1e-10 m³/C", "methods_and_checks": ["Plane-wave PAW DFT, on perfect crystals at zero pressure, some of which may really be disordered, or stable only at another pressure or temperature. The main method is r²SCAN. Every method takes the main one's 0 K lattice. The transport is semiclassical, and the scattering isn't calculated: all states are assumed to have equal times. The mean is a third of the Hall tensor's trace, and is negative for electrons. Our Hall coefficients missed their lab check, which was fixed beforehand for equal paths. In 15 nonmagnetic compounds at room temperature, two of them silicides and none an aluminide, the main method's differed from the measured ones by a median 59%, with one sign wrong, and 5 of 14 elements' signs were wrong too. For equal times the compounds' differed by 57%, with no sign wrong. With the phonons' own scattering they differed by 39%, with no sign wrong, in the 14 that gave a value. Most of the measurements are of films or were read off figures, and three doubtful ones were left out. Other studies of three of our worst misses, which we looked for only afterwards, differ from those used by up to tenfold and lie nearer to ours, so these figures may overstate our errors up to twofold."], "members": [{"member": "K3Au5In (Imma)", "note": "In HSE06 the program warned of a possible lower state, with a gap or unpaired spins, though true metals can get that warning too. None was searched for.", "r²SCAN": -8.74, "PBEsol": -8.89, "LAK": -7.97, "HSE06": -8.35, "r²SCAN with spin–orbit coupling": -9.94}, {"member": "K3Au5Tl (Imma)", "r²SCAN": -9.32, "PBEsol": -12.8, "LAK": -12.2, "HSE06": -10.1, "r²SCAN with spin–orbit coupling": -9.85}, {"member": "K3Au5Pb (Imma)", "note": "For a field along at least one axis, the Hall coefficient's sign depends on the scattering. In r²SCAN its ρλ differs 3.3-fold between directions, so a polycrystal's Hall coefficient can lie far from this mean.", "r²SCAN": -20.4, "PBEsol": -19.0, "LAK": -21.5, "HSE06": -21.8, "r²SCAN with spin–orbit coupling": -7.91}], "agreement": {"margin": 0.05, "all methods": {"on_each_member's_sign": {"agree": 3, "disagree": 0}, "on_each_pair's_order": {"agree": 0, "disagree": 3}}, "PBEsol against r²SCAN": {"on_each_member's_sign": {"agree": 3, "disagree": 0}, "on_each_pair's_order": {"agree": 3, "disagree": 0}, "mean_difference": -0.743, "mean_absolute_difference_as_percent_of_the_mean_size": 13.1, "mean_absolute_difference_in_changes_between_members_as_percent_of_their_mean_size": 41.9}, "LAK against r²SCAN": {"on_each_member's_sign": {"agree": 3, "disagree": 0}, "on_each_pair's_order": {"agree": 3, "disagree": 0}, "mean_difference": -1.07, "mean_absolute_difference_as_percent_of_the_mean_size": 12.4, "mean_absolute_difference_in_changes_between_members_as_percent_of_their_mean_size": 31.3}, "HSE06 against r²SCAN": {"on_each_member's_sign": {"agree": 3, "disagree": 0}, "on_each_pair's_order": {"agree": 3, "disagree": 0}, "mean_difference": -0.597, "mean_absolute_difference_as_percent_of_the_mean_size": 6.7, "mean_absolute_difference_in_changes_between_members_as_percent_of_their_mean_size": 15.4}, "r²SCAN with spin–orbit coupling against r²SCAN": {"on_each_member's_sign": {"agree": 3, "disagree": 0}, "on_each_pair's_order": {"agree": 0, "disagree": 3}, "mean_difference": 3.59, "mean_absolute_difference_as_percent_of_the_mean_size": 37.0, "mean_absolute_difference_in_changes_between_members_as_percent_of_their_mean_size": 117.4}}}, {"quantity": "the transverse magnetoresistance at 295 K, in 10 T and for a path of 10 nm, in %", "methods_and_checks": ["Plane-wave PAW DFT, on perfect crystals at zero pressure, some of which may really be disordered, or stable only at another pressure or temperature. The main method is r²SCAN. Every method takes the main one's 0 K lattice. The transport is semiclassical, and the scattering isn't calculated: all states are assumed to have equal paths. It's a mean over three axes at right angles, and has no lab check."], "members": [{"member": "K3Au5In (Imma)", "note": "In HSE06 the program warned of a possible lower state, with a gap or unpaired spins, though true metals can get that warning too. None was searched for.", "r²SCAN": 4.6, "PBEsol": 4.7, "LAK": 4.1, "HSE06": 4.9, "r²SCAN with spin–orbit coupling": 3.6}, {"member": "K3Au5Tl (Imma)", "r²SCAN": 4.5, "PBEsol": 4.4, "LAK": 4.6, "HSE06": 4.6, "r²SCAN with spin–orbit coupling": 3.5}, {"member": "K3Au5Pb (Imma)", "r²SCAN": 4.3, "PBEsol": 4.7, "LAK": 3.5, "HSE06": 4.3, "r²SCAN with spin–orbit coupling": 3.8}], "agreement": {"margin": 0.01, "all methods": {"on_each_member's_sign": {"agree": 3, "disagree": 0}, "on_each_pair's_order": {"agree": 0, "disagree": 3}}, "PBEsol against r²SCAN": {"on_each_member's_sign": {"agree": 3, "disagree": 0}, "on_each_pair's_order": {"agree": 1, "disagree": 1, "too_close_to_tell": 1}, "mean_difference": 0.133, "mean_absolute_difference_as_percent_of_the_mean_size": 4.5, "mean_absolute_difference_in_changes_between_members_as_percent_of_their_mean_size": 166.7}, "LAK against r²SCAN": {"on_each_member's_sign": {"agree": 3, "disagree": 0}, "on_each_pair's_order": {"agree": 2, "disagree": 1}, "mean_difference": -0.4, "mean_absolute_difference_as_percent_of_the_mean_size": 10.4, "mean_absolute_difference_in_changes_between_members_as_percent_of_their_mean_size": 300.0}, "HSE06 against r²SCAN": {"on_each_member's_sign": {"agree": 3, "disagree": 0}, "on_each_pair's_order": {"agree": 3, "disagree": 0}, "mean_difference": 0.133, "mean_absolute_difference_as_percent_of_the_mean_size": 3.0, "mean_absolute_difference_in_changes_between_members_as_percent_of_their_mean_size": 100.0}, "r²SCAN with spin–orbit coupling against r²SCAN": {"on_each_member's_sign": {"agree": 3, "disagree": 0}, "on_each_pair's_order": {"agree": 1, "disagree": 2}, "mean_difference": -0.833, "mean_absolute_difference_as_percent_of_the_mean_size": 18.7, "mean_absolute_difference_in_changes_between_members_as_percent_of_their_mean_size": 166.7}}}]}